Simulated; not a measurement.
{"formula": "BaCu3InS4", "space_group": "Ama2", "property": "electric field gradients and quadrupole couplings", "method": {"name": "r²SCAN", "program": "dft", "known_error": "In our tests on 74 crystals, 83 quadrupole couplings of various elements lay typically 10% from the measured ones, and within 25% four times in five, though small ones can be far off."}, "notes": ["The gradients are for atoms at rest. Vzz is the tensor's principal value of largest size. A coupling is the size of eQVzz/h, for the isotope's tabulated quadrupole moment Q (Stone, IAEA, INDC(NDS)-0833, 2021). A site's number counts its element's sites in the structure's order.", "Spin–orbit coupling is left out, which can move the gradients at and beside In. In our tests it moved some heavy elements' by next to nothing, and Bi's in Bi₂Se₃ by over half.", "The remaining notes are on the crystal's structure and ground state.", "r²SCAN puts Cu's and Ag's filled d levels too high, so such a compound's gap is typically 0.6 to 1.1 eV too narrow, and can close."], "values": {"sites": {"Ba": {"Vzz_1e21_V_per_m2": 6.44, "asymmetry": 0.29, "isotope": "137Ba", "quadrupole_coupling_size_MHz": 36.7, "highest_NQR_line_MHz": 18.6}, "Cu1": {"Vzz_1e21_V_per_m2": 5.74, "asymmetry": 0.46, "Vzz_axis": "at 90° to its shortest bond (to S)", "isotope": "63Cu", "quadrupole_coupling_size_MHz": 30.5, "highest_NQR_line_MHz": 15.8}, "Cu2": {"Vzz_1e21_V_per_m2": 3.91, "asymmetry": 0.48, "Vzz_axis": "at 83° to its shortest bond (to S)", "isotope": "63Cu", "quadrupole_coupling_size_MHz": 20.8, "highest_NQR_line_MHz": 10.8}, "In": {"Vzz_1e21_V_per_m2": -6.68, "asymmetry": 0.36, "isotope": "115In", "quadrupole_coupling_size_MHz": 125, "highest_NQR_line_MHz": 20.6}, "S1": {"Vzz_1e21_V_per_m2": 5.91, "asymmetry": 0.37, "isotope": "33S", "quadrupole_coupling_size_MHz": 9.92, "highest_NQR_line_MHz": 5.07}, "S2": {"Vzz_1e21_V_per_m2": -8.53, "asymmetry": 0.63, "isotope": "33S", "quadrupole_coupling_size_MHz": 14.3, "highest_NQR_line_MHz": 7.62}, "S3": {"Vzz_1e21_V_per_m2": -7.24, "asymmetry": 0.27, "isotope": "33S", "quadrupole_coupling_size_MHz": 12.2, "highest_NQR_line_MHz": 6.15}}}, "structure": {"cell": {"a": 10.557, "b": 10.766, "c": 6.683}, "sites": [["Ba", "4a", 0, 0, 0], ["Cu", "4b", 0.25, 0.1125, 0.2974], ["Cu", "8c", 0.1233, 0.2136, 0.5877], ["In", "4b", 0.25, 0.3653, 0.0888], ["S", "4b", 0.25, 0.0753, 0.7506], ["S", "4b", 0.25, 0.4056, 0.7295], ["S", "8c", 0.0737, 0.248, 0.2544]], "relaxed_in": "r²SCAN", "starting_structure": "a calculated one from the Open Quantum Materials Database"}, "ground_state": {"method": "r²SCAN", "program": "dft", "energy_above_hull_meV_per_atom": 12, "magnetic_order": "none"}, "notes_on_the_results": {"notes": ["By Löwdin's projections, Cu1's d orbitals hold 9.83 electrons, and dxy + dx²−y² − (dxz + dyz)/2 − dz² is −0.02, with z along the axis of Vzz; Cu2's d orbitals hold 9.81 electrons, and dxy + dx²−y² − (dxz + dyz)/2 − dz² is −0.05, with z along the axis of Vzz. These counts move charge from anions to cations, so they compare only between sites with like neighbours, and to about 0.03 electron. A positive imbalance makes Vzz more positive, but uneven p orbitals, which aren't counted, often outweigh it."]}, "run_times": {"this_property": ["r²SCAN single point with electric field gradients (18 atoms, 108 k-points): 40 s on 4 vCPUs (Intel Xeon).", "r²SCAN single point (18 atoms, 108 k-points): 53 s on 4 vCPUs (Intel Xeon).", "Together these used 6.2 vCPU-minutes."]}}